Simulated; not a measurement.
{"formula": "HgZn3Te4", "space_group": "Pmn2_1", "property": "point defect", "of": {"defect": "V on Zn's site", "site": ["Zn", "2a", 0, 0.8273, 0.4953]}, "method": {"name": "r²SCAN+rVV10 supercell at one k-point, searched from several starting structures in PBEsol, corrected for its size, and set against HSE06's band edges", "program": "VASP 6.6.1, with our DFT code for the band edges and the permittivity, and pydefect 0.10.1 for the correction", "known_error": "Twenty-nine levels of Ti to Cu, nearly all in tetrahedral semiconductors, were 0.2 eV from measured ones on average, but both in gaps of over 3.5 eV were 0.8 too high; formation energies were 0.5 eV off for Schottky and Frenkel pairs, nearly all in halides, and a like calculation of neutral oxygen vacancies was 0.8 eV off."}, "notes": ["Charges from +3 to −3 were calculated, in a supercell of 48 atoms whose images lie 10.4 Å apart. There, at one mean-value k-point, away from Γ, VASP relaxed 42 defect structures with PBEsol, and then, with r²SCAN+rVV10, the best at each charge that the defect held. A relaxation stops, often at its first step in the second functional, once it is predicted to gain under 4 meV more in the first or 8 meV in the second, and that gain is counted. One that runs out of steps may have up to 50 meV left. The size correction (after Kumagai and Oba) uses a static permittivity of 11.6 to 12.3 by axis. Of two sites it is on the one that is lowest at a charge of +3, by 0.02 eV in PBEsol. Its other charges were started only there, and on another site its levels may differ.", "The remaining notes are on the crystal's structure and ground state.", "Without spin–orbit coupling, a narrow gap in r²SCAN+rVV10 of a compound of Sb, Te, Hg or Tl can be too wide as well as too narrow.", "With spin–orbit coupling a gap in r²SCAN+rVV10 is usually too narrow, so it needn't be nearer the real one than the gap without."], "caution": "Some of these results are doubtful; see the notes after them.", "structure": {"cell": {"a": 8.719, "b": 7.549, "c": 7.193}, "sites": [["Hg", "2a", 0, 0.1658, 0], ["Zn", "2a", 0, 0.8273, 0.4953], ["Zn", "4b", 0.2496, 0.335, 0.4935], ["Te", "2a", 0, 0.1617, 0.3906], ["Te", "2a", 0, 0.8155, 0.8617], ["Te", "4b", 0.2388, 0.6594, 0.3604]], "relaxed_in": "r²SCAN+rVV10", "starting_structure": "a calculated one from the Alexandria database"}, "values": {"host_band_gap_eV": 1.64, "stable_charges": [1, 0], "further_charges_may_be_stable": true, "transition_levels": [{"charges": "+1/0", "above_valence_band_eV": 0.74, "below_conduction_band_eV": 0.9}], "formation_energy_with_fermi_level_at_valence_band_top_eV": {"+2": 0.86, "+1": 0.38, "0": 1.12, "-1": 2.89, "-2": 5.18}, "formation_energy_with_fermi_level_in_mid_gap_eV": 1.12, "growth_for_these_energies": {"favours_the_defect": "most", "chemical_potentials_from_elements_at_0_K_eV": {"V": -0.99, "Zn": -0.75}, "in_equilibrium_with": ["the phases into which the crystal would decompose, in its place", "elemental Hg", "solid HgTe from the Materials Project", "solid ZnTe from the Materials Project", "solid VTe₂ (structure by analogy)"]}, "unpaired_electrons": {"+1": 2, "0": 3}, "capture_of_a_carrier": {"charge_before": 1, "captures": "electron", "zero_phonon_line_eV": 0.9, "relaxation_energy_eV": 0.22, "mean_phonon_energy_meV": 14, "huang_rhys_factor": 15.4, "classical_barrier_to_nonradiative_capture_eV": 0.52, "emission_peak_if_radiative_eV": 0.68, "emission_width_at_300_K_eV": 0.26}}, "ground_state": {"method": "r²SCAN+rVV10", "program": "our DFT code", "energy_above_hull_meV_per_atom": 9, "magnetic_order": "none"}, "notes_on_the_results": {"notes": ["Aligned by the mean electrostatic potential, HSE06's valence-band top lies 0.24 eV below r²SCAN+rVV10's, and its conduction-band bottom 0.23 eV above r²SCAN+rVV10's, whose gap is 1.18 eV with the supercell's settings. These values leave out spin–orbit coupling, which narrows the ground state's gap by 0.25 eV. Unless it is said below, a deep level stays put while those edges move, so its depth changes by that edge's shift.", "No negative state was found to be stable in the gap (though the crossing (0/−1) lies only 0.13 eV inside the conduction band).", "At a charge of +1, with two unpaired electrons and 87% of the atoms' spin on one V, it has 4 Te at 2.65 to 2.67 Å, where Zn had 4 Te at 2.63 Å. At a charge of 0, with three unpaired electrons and 91% of the atoms' spin on one V, it has 4 Te at 2.70 to 2.72 Å, where Zn had 4 Te at 2.63 Å.", "These energies put the crystal 9 meV per atom above its competing phases of other formulas, which is within the functional's error, so it is taken as level with them, which narrows the chemical potentials' range or fixes them.", "At a charge of +1 the defect can capture an electron from the conduction-band bottom, which frees 0.90 eV. The atoms then move, by 5.6 amu^½ Å in mass-weighted distance, and give 0.22 eV to phonons, so the emission peaks at 0.68 eV. Of that relaxation, 0.05 eV is the correction for the cell's size, mostly for the ions' polarisation beyond it. The motion and its forces are only those within the cell. By the forces that set off that motion, the phonons' mean energy is 14 meV, and so the Huang–Rhys factor is 15. That makes the band 0.13 eV wide at half its height in the cold, and 0.26 eV at 300 K. The two states' parabolas cross 0.52 eV up, which is the classical barrier to capture without light. Any error in HSE06's gap passes into these energies. Stiff modes rule the phonons' mean energy, so the Huang–Rhys factor is a lower bound. This isn't the light of a transition within V's own d or f shells, which wasn't calculated. In our tests in GaN, this method's emission peaks were 0.15 to 0.9 eV too low.", "Where V has a partly filled d or f shell, its levels are less sure, since r²SCAN misplaces such a shell. At a charge of −2 a state with three unpaired electrons lay lowest in PBEsol, but had some of its charge in a band. So the one that was kept, with five unpaired electrons, may be an excited state, and that charge more stable than it seems.", "With the Fermi level at the valence-band top, the formation energy is 1.46 eV at a charge of +3 and 7.96 eV at −3. By these runs those charges are never stable, and in a larger cell the defect may not keep them.", "At a charge of +2, where it isn't stable, the last carriers may be the band's own, which only so small a cell holds near the defect. Only the nearest neighbours are listed, so longer bonds may be left out."]}, "run_times": {"this_property": ["Our DFT code, r²SCAN single point, 2 runs (16 atoms): 12 s (24 k-points) and 52 s (96 k-points) on 4 vCPUs.", "Our DFT code, r²SCAN single point with band energies (16 atoms, 24 k-points, bands at 54 k-points): 18 s on 16 vCPUs (AMD EPYC).", "Our DFT code, r²SCAN single point with band energies, 2 runs (16 atoms): 21 s (54 k-points, bands at 4 k-points) and 34 s (24 k-points, bands at 9 k-points) on 4 vCPUs.", "Our DFT code, HSE06 single point with band energies (16 atoms, 36 k-points, bands at 2 k-points): 2.8 min on 32 vCPUs (AMD EPYC).", "Our DFT code, r²SCAN DFPT Γ-point phonons, permittivity and Born charges with their ground state (16 atoms, 48 k-points, 180-point k-mesh for the density and further k-points of its own for the field's response): 13 min on 16 vCPUs (Intel Xeon).", "pydefect, finite-size charge corrections, 47 runs: 2 to 3 s each on 4 vCPUs (AMD EPYC), summing to 1.9 min.", "Its runs, timed or not, include those on the perfect crystal, and any on an element, but not those behind its hull of competing phases."]}}